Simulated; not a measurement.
{"formula": "YMn2Si3", "space_group": "Cmcm", "property": "magnetic moments under pressure", "method": {"name": "r²SCAN, from cells of slightly less and more volume with the shape and atoms relaxed, at 0 K", "program": "dft", "known_error": "In our tests of r²SCAN on three strongly magnetic metals, the net moment's fall with pressure was within 12% of the measured one in two of them, but three times too small in YFe₂, and in 29 crystals whose d ln m/d ln V was 1 or more, another meta-GGA found no magnetic order in half, and typically differed by a factor of two in the rest."}, "notes": ["r²SCAN can give V, Cr or Mn moments that are too large, or that the real metal lacks, and may then make it far too soft. In one test, on ten metals in which a third or more of the atoms were of those elements and had at least 1 μB, three bulk moduli were 24 to 43% below the measured ones, and the rest within 18%.", "The remaining notes are on the crystal's structure and ground state.", "r²SCAN can give a metal moments that are too large, or that the real one lacks, and can choose the wrong order."], "caution": "Some of these results are doubtful; see the notes after them.", "structure": {"cell": {"a": 9.495, "b": 7.486, "c": 5.103}, "sites": [["Y", "4c", 0, 0.1728, 0.25], ["Mn", "8e", 0.2958, 0, 0], ["Si", "4c", 0, 0.5671, 0.25], ["Si", "8g", 0.1848, 0.7808, 0.25]], "relaxed_in": "r²SCAN", "starting_structure": "a calculated one from the Alexandria database"}, "values": {"log_moment_slope_with_log_volume": 2.18, "hydrostatic_bulk_modulus_GPa": 116}, "ground_state": {"method": "r²SCAN", "program": "dft", "energy_above_hull_meV_per_atom": 72, "magnetic_order": "antiferromagnetic"}, "notes_on_the_results": {"notes": ["With 2% less and more volume (steps of 0.02 in ln V), and the shape and atoms relaxed, in the same magnetic order, the pressure changes by +2.45 and −2.21 GPa, which is a bulk modulus of 116 GPa. Each 1% of volume changes a by 0.42%, b by 0.31% and c by 0.28%.", "The integral of the spin density's size, which is 0.83 μB per atom, changes by −4.35% when squeezed and by +4.36% when stretched, so d ln m/d ln V is 2.18.", "Its elastic constants didn't settle whether the structure is mechanically stable, and these results are for it with its symmetry kept.", "The remaining notes are on the crystal's structure and ground state.", "In its magnetic order, a distortion shifts atoms by up to 0.03 Å, which is averaged out in the structure that is given."]}, "run_times": {"this_property": ["r²SCAN relaxation in a fixed cell, 9 runs (24 atoms, 240 k-points, spin-polarised): from 49 s (2 steps) to 3.0 min (4 steps) on 16 vCPUs, summing to 16 min."]}}